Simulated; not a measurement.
{"formula": "Fr2NaNpCl6", "space_group": "Fm-3m", "property": "magnetic ground state among collinear orders", "method": {"name": "r²SCAN+rVV10", "program": "dft", "known_error": "On compounds of Ce, Yb and the actinides in our tests, it told rightly whether a magnet has a net moment or is an antiferromagnet in 29 of 41, and gave moments to 30 of 43 that have no magnetic order."}, "notes": ["The moments are spins alone, and a site's is that within a sphere whose radius is about 0.4 of its atom's shortest bond.", "The values with spin–orbit coupling rest on a further run, with no atom moved and the spins started along c. All the others leave it out. A small change in an actinide's spin doesn't show that the coupling matters little.", "Nearly all the compounds of Fr from which the hull is built are copies of like elements' compounds, so a missing competing phase is likelier than usual.", "A partly filled 5f shell has several states in r²SCAN, and a calculation can end in one that is up to 0.1 eV per atom above the lowest, with another gap and another ranking of the magnetic orders.", "The moments on neptunium are the spins alone, without the orbital moment, which opposes the spin and is usually as large or larger. The real moments on neptunium, and their order, may be quite different, or they may vanish.", "r²SCAN puts the filled 5f levels of neptunium too high and the empty ones too low, so the real gap may be much wider than r²SCAN's, as it was by 1.5 to 2 eV in our tests of three dioxides.", "With spin–orbit coupling a gap in r²SCAN+rVV10 is usually too narrow, so it needn't be nearer the real one than the gap without."], "caution": "Some of these results are doubtful; see the notes after them.", "values": {"magnetic_order": "ferromagnetic", "kind_of_order_is_decided_in_this_method": false, "net_moment_μB_per_formula_unit": 4.0, "magnetisation_T": 0.15, "site_moments_μB": {"Np": 3.66}, "with_spin_orbit": {"sizes_of_spin_moments_μB": {"Np": 3.54}, "net_spin_moment_μB_per_formula_unit": 3.88}, "without_it_on_the_same_k_points": {"sizes_of_spin_moments_μB": {"Np": 3.66}, "net_spin_moment_μB_per_formula_unit": 4.0}, "list_of_orders_from_another_structure_or_filling": [{"order": "spins opposed in half of the Np–Np pairs at 7.67 Å", "energy_meV_per_magnetic_atom": -618}, {"order": "spins opposed in 2/3 of the Np–Np pairs at 7.67 Å", "energy_meV_per_magnetic_atom": 0.0}, {"order": "parallel spins", "energy_meV_per_magnetic_atom": 0}]}, "structure": {"cell": {"a": 10.87}, "sites": [["Fr", "8c", 0.25, 0.25, 0.25], ["Na", "4a", 0, 0, 0], ["Np", "4b", 0.5, 0.5, 0.5], ["Cl", "24e", 0.2495, 0, 0]], "relaxed_in": "r²SCAN+rVV10", "starting_structure": "a guess, made by putting other elements into another crystal's structure, with its cell estimated from like compounds, by learned potentials and a fit to DFT's volumes"}, "ground_state": {"method": "r²SCAN+rVV10", "program": "dft", "energy_above_hull_meV_per_atom": 0}, "notes_on_the_results": {"notes": ["By their coarse meshes of k-points, the list's energies can be several meV off.", "The magnetic order is undecided, since the lowest states are too close to rank with confidence. One of them has opposed spins and no net moment, and the values are for another.", "This is the lowest state found from three collinear starts. The list's distances and energies, per Np, are from rougher runs with fewer k-points, on the structure to which parallel spins first relaxed. With the two compared states relaxed and with the full k-points, the best other state lies 0.1 meV per Np higher.", "Parallel spins gain 632 meV per Np by a distortion that changes the crystal's symmetry, to which an opposed order led, and the comparison allows for that. Much of that gain may come from another filling of the f orbitals, and not from the atoms' moves.", "A distortion to a lower symmetry strains the crystal by up to 0.8% and shifts atoms by up to 0.02 Å, which is averaged out in the structure that is given.", "The list is from before parallel spins gained 632 meV per Np, so its differences hold much of that gain, and aren't couplings of the spins."]}}